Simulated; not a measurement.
{"step": "CH2C(O)CHC(O)O* + O* → CHC(O)CHC(O)O* + OH*", "face": "Pt(111)", "about": "Part of a network of reactions for the thermal atomic layer deposition of Pt on itself. The slab was cut from the crystal at rev-vdW-DF2's lattice (a = 3.954 Å), and is 6.8 Å thick, with its lowest 50% of atoms held. In rev-vdW-DF2's tests of this slab with Cl, CO and an adatom, a finer k-mesh than the energies' moved an energy of adsorption by up to 0.02 eV (1.5%), a wider cell (where the site was the same) by 0.03 eV (1.7%), and more held layers by 0.04 eV (2.7%), where the percentages are of those energies' mean size.", "method": "Plane-wave PAW DFT in our DFT code. rev-vdW-DF2 made the structures and vibrations, from starts that learned potentials proposed, and r²SCAN+rVV10, optB88-vdW and RPBE are single points on those structures. optB88-vdW is close kin to rev-vdW-DF2, so their agreement shows little, and RPBE has no dispersion, so it binds large fragments too weakly. A star marks what is adsorbed. Each fragment is alone in its cell on a clean face, where a film that grows is crowded and rough. Energies are electronic, with no zero-point energy unless they say so. The slab is Pt76, with its lowest 38 atoms held, in a cell of 1.29 nm² by 25 Å, with a dipole correction. Its k-mesh is 2×2 shifted for structures and 3×3 shifted for energies, which are extrapolated from a Gaussian smearing of 0.2 eV. Each energy had a search for lower electronic states. rev-vdW-DF2's also tested for a magnet, and the other methods have spin only where it found one. Wavenumbers are with the slab held still, so by the reduced mass the stretch of a bond to one of its atoms is too low, by up to about half where that atom is much the lighter. Reactants and products are each at their lowest found, and apart, from runs that aren't among those timed here. Atoms count as bonded within 1.22 times the sum of their covalent radii plus 0.1 Å, and hollows of different stacking aren't told apart.", "search": "The learned potential PET-MAD began 18 scans and 40 guesses with the bonds half made, and refined the lowest, which it also tried at 24 other places. Another learned potential climbed from 32 copies of the lowest tops. DFT tried 4 of the lowest paths, and a lower one may exist. Moves between sites and conformers are taken to be faster than the step. One calculator jumped between all these structures, which is the likely cause of any warning on its trajectory's energy.", "known_errors": ["Against 15 barriers of small molecules on Ru, Rh, Ir and NiAl, derived from measurements (three are those of functionals that match molecular beams, one of them RPBE), the mean absolute error was 0.41 eV (46% of the mean size) in rev-vdW-DF2, 0.50 (55%) in r²SCAN+rVV10, 0.35 (39%) in optB88-vdW and 0.16 (18%) in RPBE. On average rev-vdW-DF2 put the 7 from the gas 0.56 eV (77%) too low, the 5 splittings on the surface 0.29 eV (31%) too low and the 3 recombinations 0.28 eV (22%) too high. In rev-vdW-DF2, 29 differences between them of over 0.2 eV (0.87 on average) were 58% off, and 86% had the right sign. So rev-vdW-DF2 missed our pass mark (0.2 eV and 25%, with differences under 50% off and 85% right in sign). RPBE met it. Trends between faces are barely tested. No measured case had a halogen, a precursor or a large ligand, or was on Mo or a silicide.", "A random 162 steps were searched again on PET-MAD alone, about three times as hard and from another seed. In rev-vdW-DF2 its top was over 0.1 eV lower (about 14% of a typical barrier) in 24, and that much higher in 11. Only 10 of the lower ones were converged saddles that lead to the products, and those were at most 0.5 eV lower.", "As a test of the program alone, VASP made r²SCAN+rVV10 single points on the same structures for 1099 steps of smaller fragments without spin. Its barriers differed from our DFT code's by a mean 0.004 eV (0.6% of their mean size), and by at most 0.03."], "outcome": "The top is a saddle that was converged on DFT's forces, with a negative curvature along its mode. DFT relaxations from its two sides gave the structures before and after it. Those could stop at 0.05 eV/Å, so either may be a shelf and no true minimum.", "top_above_the_reactants_eV": {"rev-vdW-DF2": 1.57, "r²SCAN+rVV10": 1.72, "optB88-vdW": 1.63, "RPBE": 1.61, "range": "0.15 eV, 9% of their mean size (0.15 eV without RPBE)"}, "reaction_energy_eV": {"rev-vdW-DF2": 0.34, "r²SCAN+rVV10": 0.33, "optB88-vdW": 0.39, "RPBE": 0.35, "range": "0.06 eV, 17% of their mean size (0.06 eV without RPBE)", "signs": "agree"}, "rates": {"about": "By transition-state theory, at kT/h over the highest in free energy of the top and the two sides, with no tunnelling, diffusion or count of equivalent paths. Where two fragments meet, a constant is per site, and is to be multiplied by both coverages. The adsorbate's atoms vibrate harmonically on a rigid slab, with imaginary modes and those under 50 cm⁻¹ raised to that, which understates the entropy of what is loosely bound.", "°C": [200, 300, 400], "forward": {"rev-vdW-DF2_zero_point_change_to_the_top_eV": -0.18, "rev-vdW-DF2_prefactor_over_the_top_at_300_°C_per_s": "6.1e+12", "log10_rate_constant_per_s": {"rev-vdW-DF2": [-2.1, 0.6, 2.4], "r²SCAN+rVV10": [-3.7, -0.8, 1.3], "optB88-vdW": [-2.7, 0.0, 2.0], "RPBE": [-2.6, 0.2, 2.1], "range": [1.6, 1.4, 1.1], "range_without_RPBE": [1.6, 1.4, 1.1]}}, "backward": {"rev-vdW-DF2_zero_point_change_to_the_top_eV": -0.14, "rev-vdW-DF2_prefactor_over_the_top_at_300_°C_per_s": "4.3e+12", "log10_rate_constant_per_s": {"rev-vdW-DF2": [1.1, 3.1, 4.5], "r²SCAN+rVV10": [-0.6, 1.7, 3.4], "optB88-vdW": [1.0, 3.0, 4.5], "RPBE": [0.7, 2.8, 4.3], "range": [1.7, 1.4, 1.1], "range_without_RPBE": [1.7, 1.4, 1.1]}}}, "in_rev-vdW-DF2": {"apart": {"CH2C(O)CHC(O)O*": "C to 1 Pt (×2); O to 1 Pt (×2)", "O*": "O to 3 Pt", "CHC(O)CHC(O)O*": "C to 2 Pt; C to 1 Pt; O to 1 Pt (×2)", "OH*": "O to 2 Pt"}, "along_the_path": {"before": {"eV_against_the_top_on_the_structures_mesh": -1.09, "parting_C1–H3_Å": 1.1, "forming_H3–O11_Å": 2.66, "bonded": "C to 1 Pt (×2); O to 1 Pt (×2); O to 3 Pt"}, "top": {"eV_against_the_top_on_the_structures_mesh": 0.0, "parting_C1–H3_Å": 1.46, "forming_H3–O11_Å": 1.16, "bonded": "C to 1 Pt (×2); O to 1 Pt (×2); O to 2 Pt"}, "after": {"eV_against_the_top_on_the_structures_mesh": -0.52, "parting_C1–H3_Å": 2.77, "forming_H3–O11_Å": 0.98, "bonded": "C to 2 Pt; C to 1 Pt (×2); O to 1 Pt (×2); O to 2 Pt"}}, "at_the_top": {"bonds_to_the_slab_Å": {"C1–Pt(s)": [2.02], "O5–Pt(s)": [2.11], "C6–Pt(s)": [2.12], "O9–Pt(s)": [2.04], "O11–Pt(s)": [2.07, 2.07]}, "own_bonds_Å": {"C1–C4": 1.46, "C4–O5": 1.29, "C4–C6": 1.49, "C6–C8": 1.52, "C8–O9": 1.32, "C8–O10": 1.22, "H3–O11": 1.16}, "bader_charge_e": -1.18, "bader_charges_e": {"C1": -0.23, "C4": 0.75, "O5": -1.02, "C6": -0.07, "C8": 1.59, "O9": -0.97, "O10": -1.04, "O11": -0.79}, "work_function_eV": {"clean": 5.95, "with_it": 6.4}, "d_band_centre_of_the_bonded_atoms_when_clean_eV": -2.18, "largest_move_of_a_slab_atom_Å": 0.18, "wavenumbers_cm-1": "1162i 58 113 129 149 204 273 295 299 306 347 449 470 504 550 582 640 676 727 794 863 900 953 1010 1127 1164 1199 1242 1260 1318 1636 3000 3023", "structure_Å": "C1 0.00 0.00 1.97; H2 0.35 0.85 2.57; H3 -1.46 -0.11 1.90; C4 0.71 -1.27 2.13; O5 0.08 -2.39 2.07; C6 2.19 -1.28 2.21; H7 2.62 -0.40 2.71; C8 2.75 -2.57 2.81; O9 2.87 -3.67 2.10; O10 3.03 -2.55 4.00; O11 -2.56 -0.19 1.55; Pt(s) -0.01 0.21 -0.03; Pt(s) 0.04 -2.73 -0.01; Pt(s) 2.47 -1.00 0.13; Pt(s) 2.71 -3.79 0.07; Pt(s) -2.57 -1.60 0.04; Pt(s) -2.82 1.25 0.07"}}, "run_times": ["a search for a fragment's poses with the learned potential PET-MAD (86 atoms): 1,010 s on 16 vCPUs (Intel Xeon).", "a search for a step's saddles with the learned potential PET-MAD (87 atoms): 2,570 s on 16 vCPUs (Intel Xeon).", "rev-vdW-DF2 search for a saddle and its ends in our DFT code, with the learned potential PET-MAD choosing the steps, 2 runs (87 atoms): 642 to 1,266 s each on 16 vCPUs (AMD EPYC).", "rev-vdW-DF2 relaxation of a slab in our DFT code (76 atoms): 85 s on 16 vCPUs (Intel Xeon).", "rev-vdW-DF2 single point on a slab in our DFT code, with a search for lower electronic states, 3 runs (76 to 87 atoms): 26 to 641 s each on 16 vCPUs (AMD EPYC, Intel Xeon).", "r²SCAN+rVV10 single point on a slab in our DFT code, with a search for lower electronic states, 2 runs (76 to 87 atoms): 201 to 282 s each on 16 vCPUs (AMD EPYC).", "optB88-vdW single point on a slab in our DFT code, with a search for lower electronic states, 2 runs (76 to 87 atoms): 82 to 106 s each on 16 vCPUs (AMD EPYC).", "RPBE single point on a slab in our DFT code, with a search for lower electronic states, 2 runs (76 to 87 atoms): 88 to 191 s each on 16 vCPUs (Intel Xeon).", "searches for saddles and their ends with a learned potential, and not DFT (87 atoms): 12 s on one shared H100.", "rev-vdW-DF2 force constants of an adsorbate by finite differences in our DFT code, 2 runs (87 atoms): 1,521 to 2,437 s each on 16 vCPUs (Intel Xeon)."]}